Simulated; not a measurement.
{"formula": "NaInI4", "space_group": "P2_1/c", "property": "band gap", "method": {"name": "HSE06, without phonons or spin–orbit coupling, but for the values that name the coupling", "program": "dft", "known_error": "In our tests on 31 oxides and halides of Zn, Cd, Ga, In, Ge, Sn or Sb, HSE06's gap was nearly always narrower than the measured one, by 0.55 eV on average."}, "notes": ["The change that spin–orbit coupling makes to the gap is from HSE06 made self-consistent with it.", "HSE06's band edges weren't searched for again with the coupling, so its gap with that may really be narrower."], "caution": "The crystal's structure or ground state is in some doubt; see the notes after the results.", "structure": {"cell": {"a": 8.474, "b": 7.546, "c": 15.389, "beta": 92.57}, "sites": [["Na", "4e", 0.1443, -0.001, 0.3718], ["In", "4e", 0.3021, 0.688, 0.0986], ["I", "4e", 0.0556, 0.6498, 0.6803], ["I", "4e", 0.1928, 0.1534, 0.5684], ["I", "4e", 0.3239, 0.6609, 0.4391], ["I", "4e", 0.4319, 0.2041, 0.2971]], "relaxed_in": "r²SCAN+rVV10", "starting_structure": "a measured one from the Crystallography Open Database"}, "values": {"band_gap_eV": 3.27, "gap_type": "direct", "valence_top_at": "Γ", "conduction_bottom_at": "Γ", "least_direct_gap_eV": 3.27, "band_gap_with_spin_orbit_eV": 2.98, "least_direct_gap_with_spin_orbit_eV": 2.98}, "ground_state": {"method": "r²SCAN+rVV10", "program": "dft", "energy_above_hull_meV_per_atom": 0, "band_gap_eV": 2.71, "band_gap_with_spin_orbit_eV": 2.45, "magnetic_order": "none"}, "notes_on_the_results": {"notes": ["The remaining notes are on the crystal's structure and ground state.", "The ground state's band edges weren't searched for again with spin–orbit coupling, so its gap with that may be too wide."]}, "run_times": {"this_property": ["HSE06 single point with band energies (24 atoms, 8 k-points, bands at 5 k-points): 41 s on 32 vCPUs (AMD EPYC).", "HSE06 single point (24 atoms, 4 k-points): 19 s on 32 vCPUs (AMD EPYC).", "HSE06+SOC single point (24 atoms, 4 k-points): 95 s on 32 vCPUs (AMD EPYC).", "Together these used 83 vCPU-minutes."]}}